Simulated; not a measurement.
{"formula": "Cu2MnSiSe4", "space_group": "I-42m", "property": "refractive index and optical absorption", "method": {"name": "r²SCAN by independent particles, moved to HSE06's gap, without excitons, local fields, phonons or spin–orbit coupling", "program": "dft", "known_error": "We have no test on magnets, and in our tests on 54 other crystals with direct gaps over 1.2 eV, it missed the refractive index measured below the gap by 3% on average."}, "notes": ["In a magnet one shift for all transitions is crude, and those within an ion's own shell, which colour many such crystals, are missing.", "The onsets share the error of HSE06's gap. In our tests on 44 magnetic insulators of 3d metals, HSE06 missed the measured gap, mostly an edge of absorption, by 0.7 eV on average, and was usually too wide.", "The remaining notes are on the crystal's structure and ground state.", "r²SCAN can choose the wrong magnetic order, or give one to a crystal that really has none."], "caution": "Some of these results are doubtful; see the notes after them.", "values": {"refractive_index_at_long_wavelengths": 2.69, "electronic_permittivity": 7.25, "refractive_index_at_589_nm": 3.08, "refractive_index_at_589_nm_by_polarisation": {"across c": 3.03, "along c": 3.17}, "birefringence_at_long_wavelengths": 0.061, "birefringence_at_589_nm": 0.142, "abbe_number": null, "onset_of_direct_absorption_at_1_per_μm_eV": 2.03, "onset_above_band_gap_eV": 0.04, "onset_of_direct_absorption_at_10_per_μm_eV": 2.86, "direct_absorption_at_589_nm_per_μm": 2.5, "efficiency_of_an_ideal_solar_cell_0.5_μm_thick_by_direct_absorption_percent": 21.5}, "structure": {"cell": {"a": 5.64, "c": 10.888}, "sites": [["Cu", "4d", 0, 0.5, 0.25], ["Mn", "2a", 0, 0, 0], ["Si", "2b", 0, 0, 0.5], ["Se", "8i", 0.231, 0.231, 0.373]], "relaxed_in": "r²SCAN", "starting_structure": "a calculated one from the Alexandria database"}, "ground_state": {"method": "r²SCAN", "program": "dft", "energy_above_hull_meV_per_atom": 2, "magnetic_order": "antiferromagnetic"}, "notes_on_the_results": {"notes": ["Every transition is moved up by 0.83 eV, which makes the least direct gap 1.99 eV, as in HSE06. That is also its band gap.", "The transition across r²SCAN's least direct gap is allowed: its Kane energy 2|p|²/m is 1.69 eV, as a mean over polarisations (2.5 across c and 0.04 along c). That is summed over the 2 transitions within about 0.03 eV of the lowest.", "The polarisations' onsets lie close together: their spread, from where one reaches 1 per μm to where all do, is 0.06 eV.", "Up to 9 eV, the mean ε₂, smoothed by 0.1 eV, has peaks of 1.1 at 2.3 eV, 7.4 at 3.9 eV, 7.8 at 4.9 eV and 8.0 at 7.4 eV.", "Light of 589 nm lies above the direct gap, so the index there is the real part of a complex one, which we haven't tested and which can change fast with the wavelength. The mean index rises by 0.1412 from 656 to 486 nm, for an Abbe number of 14.7, which doesn't count, since the crystal absorbs at or near those wavelengths.", "Sunlight (AM1.5G) offers 14.8 mA/cm² above the band gap of 1.99 eV, of which a film 500 nm thick on a mirror, with no reflection at its front, absorbs 13.8. With only the radiative loss of a perfect absorber with that gap, a film's efficiency would be 21.5%.", "The order of its spins splits polarisations that the given structure makes alike, so the spread of the onsets is unsure, and the birefringence may owe something to that order.", "The remaining notes are on the crystal's structure and ground state.", "Without a U, the gap in r²SCAN of a compound with moments on an open d shell can be several times too narrow."]}, "run_times": {"this_property": ["HSE06 single point with band energies (16 atoms, 25 k-points, bands at 6 k-points, spin-polarised): 67 s on 16 vCPUs (AMD EPYC).", "r²SCAN single point with independent-particle optics (16 atoms, 128 k-points, 64-point k-mesh for the optics, 197 bands, k·p interpolation between the k-points, spin-polarised): 93 s on 16 vCPUs (AMD EPYC).", "r²SCAN single point with independent-particle optics (16 atoms, 128 k-points, 1 k-point for the optics, 34 empty bands, spin-polarised): 97 s on 16 vCPUs (AMD EPYC).", "Together these used 69 vCPU-minutes."]}}